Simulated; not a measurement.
{"property": "hyperfine couplings of a paramagnetic defect, as ESR and ENDOR would see them", "host": "monoclinic ZrO₂", "formula": "ZrO2", "defect": "Ga on a site of Zr", "symbol": "Ga_Zr", "charge": 0, "spin_S": "1/2", "method": "Every coupling is calculated by DFT, and not measured, in the plane-wave PAW program VASP 6.6.1 (a patched build), with the tensors as in Szász, Hornos, Marsman and Gali (Phys. Rev. B 88, 075202). Each is under its method's name: the screened hybrid HSE06; DD-PBE0, an unscreened hybrid with a share of 1/ε∞ = 0.206 of exact exchange (with ε∞ from r²SCAN in our DFT code); the meta-GGA r²SCAN; or the GGA PBEsol. With less exact exchange a trapped carrier tends to spread further. The cell has 144 sites, on r²SCAN's lattice from our DFT code, with the Γ point alone, a cutoff of 405 eV and the PAW files Ga_d_GW, O and Zr_sv_GW. The starting structure and the spin came from an earlier search over sites, shapes and spins, in r²SCAN and HSE06 in our DFT code. HSE06 relaxed it at that spin, aiming at forces under 0.05 eV/Å. Each method was then made self-consistent at that one structure and spin, from HSE06's orbitals. The contact term includes VASP's perturbative term for the core's polarisation at O, which VASP finds with a GGA's potential in every method. It leaves out the frozen core's polarisation at Ga and Zr. The calculation is scalar-relativistic, with no spin–orbit coupling, and so has no g shift and no orbital term. It has no vibrations either. Nuclear spins, moments and abundances are from EasySpin's table, after Stone (IAEA INDC(NDS)-0658 and 0650).", "lab_check": "For nuclei other than transition-metal guests' own, the method passed its check against 73 measured couplings of 45 centres: HSE06's median error in a coupling's size was 7%, with 65 within 30%. DD-PBE0's was 7%, r²SCAN's 10% and PBEsol's 19%. HSE06's median error in 16 measured quadrupole couplings' sizes was 8%, and 58 of 71 centres had the point group of their source's model. Signs weren't checked, and many of the measured values were read from abstracts or from others' tables. Another 8 measured centres have no finished calculation.", "known_error": "In tests in HSE06 on a few centres, the largest coupling of the atom with the most spin changed by up to 7% in a cell twice as large (5 centres, in SiC, AlN, Si₃N₄ and HfO₂), by up to 3% with a higher cutoff and finer grids (9 centres), and by under 1% when relaxed further (10). In the first two of those tests, weaker couplings changed by up to 11% and 6%. All of those were at the Γ point. For five more centres in smaller cells of InGaZnO₄, In₂O₃ and ZnO, three of them at a mean-value point, the higher cutoff and finer grids changed none by over 4%. In narrower gaps the spin reaches further, and the errors are larger: for Se⁺ in Si, in PBEsol, 512 sites on a mesh changed the nearest Si's coupling by about 20%, and a weaker one by over a factor of two. Each PAW file was tested on a few small radicals or free ions, against all-electron X2C in PySCF in the same functional, with the coupling's operator by our own code. Each isotope below has VASP's error in a for the worst test with s-like spin, and for the worst with pure p or d spin, whose a comes from polarisation alone, where there was such a test. Those errors are percentages of the all-electron HSE06 value, and a positive one lies on the side away from zero. With p or d spin, much of r²SCAN's and PBEsol's difference from HSE06 in a is this error in the core's treatment, so b and the atoms' spins compare the functionals more fairly. The field gradients weren't tested in that way. Quadrupole couplings of B, Zn, Ga, Ge and In may be somewhat off. Searching 61 defects again, with three times the random moves, found a lower state at 7 of their 183 stable charges (4%).", "definitions": "Couplings are for H = S·A·I, with the state's whole spin S, and include the sign of the isotope's magnetic moment. The isotropic part a is the contact term. The axial part b is half of the dipolar principal value of largest size, so an axial tensor has a + 2b along its axis and a − b across it. At g = 2, 28.0 MHz splits a line by 1 mT. Vzz is the electric field gradient's principal value of largest size, and η is |Vxx − Vyy|/|Vzz|. In the methods other than HSE06, b and Vzz are from the principal values whose axes lie nearest to HSE06's. An atom's spin is the net spin, in electrons, of all the space that is nearer to it than to any other atom, so a vacancy's is shared among its neighbours. The parts by angular momentum are those within its PAW sphere, which misses much of a diffuse orbital and can take in some of a neighbour's. Places are in Å from the defect's middle. They and the axes are in the Cartesian frame of the primitive cell below. A small v is a vacancy.", "notes": ["The search met a lower state, at this charge or another, in which the host had rearranged further or another defect had formed. That state wasn't taken as a start.", "A small a of Zr is rough, and wasn't used in finding the point group. The couplings were calculated with VASP's fine grid doubled. "], "structure_in_HSE06": {"in_words": "One Ga lies 0.35 Å from a 7-fold site of Zr, with 6 O at 1.91 to 2.16 Å.", "atoms_as_element_x_y_z_spin": ["Ga 0.00 0.00 0.00 -0.01", "O -1.69 0.89 -0.09 0.02", "O 1.10 1.35 -1.02 0.00", "O 0.70 1.10 1.55 0.00", "O -0.78 -0.90 -1.64 0.02", "O 1.49 -1.27 -0.64 0.00", "O -1.12 -1.58 0.96 0.89", "O 1.25 -1.48 2.09 0.00"]}, "spin_on_all_atoms_by_element": {"HSE06": {"Ga": -0.01, "O": 1.03, "Zr": -0.03}, "DD-PBE0": {"Ga": -0.01, "O": 1.03, "Zr": -0.03}, "r²SCAN": {"Ga": -0.01, "O": 1.04, "Zr": -0.03}, "PBEsol": {"Ga": -0.01, "O": 1.04, "Zr": -0.04}}, "isotopes": {"⁶⁹Ga": {"I": "3/2", "γ/2π_MHz/T": 10.248, "Q_barn": 0.171, "natural_abundance_percent": 60.108, "tests_on_radicals": {"with s-like spin": {"all_electron_a_in_HSE06_MHz": 1783, "VASP's_error_percent": {"HSE06": -1, "r²SCAN": -3, "PBEsol": 0}}, "with pure p spin": {"all_electron_a_in_HSE06_MHz": -310, "VASP's_error_percent": {"HSE06": 22, "r²SCAN": 31, "PBEsol": 5}}, "VASP's_error_in_b_in_HSE06_percent": -2}}, "¹⁷O": {"I": "5/2", "γ/2π_MHz/T": -5.774, "Q_barn": -0.0256, "natural_abundance_percent": 0.038, "tests_on_radicals": {"with s-like spin": {"all_electron_a_in_HSE06_MHz": -275, "VASP's_error_percent": {"HSE06": 3, "r²SCAN": 15, "PBEsol": 6}}, "with pure p spin": {"all_electron_a_in_HSE06_MHz": -58.8, "VASP's_error_percent": {"HSE06": 5, "r²SCAN": 69, "PBEsol": 19}}, "VASP's_error_in_b_in_HSE06_percent": 2}}, "⁹¹Zr": {"I": "5/2", "γ/2π_MHz/T": -3.975, "Q_barn": -0.176, "natural_abundance_percent": 11.22, "tests_on_radicals": {"with pure d spin": {"all_electron_a_in_HSE06_MHz": 241, "VASP's_error_percent": {"HSE06": 16, "r²SCAN": 58}}, "with s-like spin": {"all_electron_a_in_HSE06_MHz": -255, "VASP's_error_percent": {"HSE06": -12, "r²SCAN": -9, "PBEsol": -10}}, "VASP's_error_in_b_in_HSE06_percent": 0}}}, "about_the_shells": "No symmetry was imposed on the runs. The approximate point group has those of the crystal's operations that keep the nearby atoms within 0.07 Å (0.2 Å in a flexible network, if its bonds match), and the main spins and their couplings within 15%, in HSE06 or on a mesh if one was run. Spins and tensors are averaged over it, since the supercell and its k-point often have less symmetry than the defect. Where they split like nuclei by more than that, the group found is too low. A shell is the nuclei of one element that lie about as far from the defect's middle and whose principal values match within about 5% of the largest, by symmetry or by chance. Its values are their mean, and its place, neighbours and axis are those of one of them. Only the defect's own atoms, those with the most spin and the most strongly coupled are given, and none that lies nearly as close to the defect's image in the next cell. The values are for one frozen structure, whose spin can be gathered on fewer atoms than ESR finds. A real centre that hops or tunnels between like distortions shows their average, and one on another of the host's sites may differ.", "approximate_point_group": "C1", "shells": [{"nucleus": "⁶⁹Ga", "count": 1, "role": "the defect's own", "place_Å": "0.00 0.00 0.00", "from_the_nearest_atom_with_the_most_spin_Å": 2.16, "neighbours": "6 O at 1.91 to 2.16 Å", "spin_on_each_atom": {"HSE06": -0.007, "DD-PBE0": -0.007, "r²SCAN": -0.007, "PBEsol": -0.006}, "spin_in_its_sphere_in_HSE06": {"s": -0.002, "p": -0.005, "d": -0.001}, "isotropic_a_MHz": {"HSE06": -40.3, "DD-PBE0": -40.7, "r²SCAN": -42.6, "PBEsol": -48.8}, "axial_b_MHz": {"HSE06": -0.72, "DD-PBE0": -0.7, "r²SCAN": -0.95, "PBEsol": -0.79}, "principal_values_in_HSE06_MHz": [-41.7, -39.8, -39.3], "axis_of_b_in_HSE06": "0.17 0.78 -0.60", "quadrupole_coupling_eQVzz/h_MHz": {"HSE06": 24.3, "DD-PBE0": 24.0, "r²SCAN": 22.5, "PBEsol": 20.1}, "η_in_HSE06": 0.42}, {"nucleus": "¹⁷O", "count": 1, "role": "the one with the most spin in HSE06", "place_Å": "-1.12 -1.58 0.96", "neighbours": "1 Ga at 2.16 Å and 2 Zr at 2.28 to 2.29 Å", "spin_on_each_atom": {"HSE06": 0.893, "DD-PBE0": 0.873, "r²SCAN": 0.808, "PBEsol": 0.624}, "spin_in_its_sphere_in_HSE06": {"s": 0.013, "p": 0.703}, "isotropic_a_MHz": {"HSE06": -48.2, "DD-PBE0": -44.5, "r²SCAN": -95.4, "PBEsol": -23.6}, "core's_part_of_a_in_HSE06_MHz": 111, "axial_b_MHz": {"HSE06": -129, "DD-PBE0": -127, "r²SCAN": -119, "PBEsol": -89.6}, "principal_values_in_HSE06_MHz": [-307, 82.3, 80.2], "axis_of_b_in_HSE06": "-0.54 0.65 0.54", "quadrupole_coupling_eQVzz/h_MHz": {"HSE06": -14.6, "DD-PBE0": -14.3, "r²SCAN": -13.0, "PBEsol": -8.84}, "η_in_HSE06": 0.26}, {"nucleus": "¹⁷O", "count": 1, "place_Å": "-1.61 -0.93 3.56", "from_the_nearest_atom_with_the_most_spin_Å": 2.73, "neighbours": "3 Zr at 2.05 to 2.20 Å", "spin_on_each_atom": {"HSE06": 0.046, "DD-PBE0": 0.051, "r²SCAN": 0.064, "PBEsol": 0.081}, "spin_in_its_sphere_in_HSE06": {"s": 0.002, "p": 0.042}, "isotropic_a_MHz": {"HSE06": -10.1, "DD-PBE0": -9.75, "r²SCAN": -13.3, "PBEsol": -7.23}, "core's_part_of_a_in_HSE06_MHz": 6.82, "axial_b_MHz": {"HSE06": -8.19, "DD-PBE0": -8.96, "r²SCAN": -10.9, "PBEsol": -12.7}, "principal_values_in_HSE06_MHz": [-26.5, -2.07, -1.69], "axis_of_b_in_HSE06": "-0.19 -0.10 0.98", "quadrupole_coupling_eQVzz/h_MHz": {"HSE06": -1.18, "DD-PBE0": -1.23, "r²SCAN": -1.34, "PBEsol": -1.4}, "η_in_HSE06": 0.98}, {"nucleus": "¹⁷O", "count": 1, "place_Å": "-1.67 -4.26 -0.09", "from_the_nearest_atom_with_the_most_spin_Å": 2.93, "neighbours": "3 Zr at 2.03 to 2.18 Å", "spin_on_each_atom": {"HSE06": 0.024, "DD-PBE0": 0.026, "r²SCAN": 0.034, "PBEsol": 0.044}, "spin_in_its_sphere_in_HSE06": {"s": 0.001, "p": 0.022}, "isotropic_a_MHz": {"HSE06": -4.07, "DD-PBE0": -3.87, "r²SCAN": -5.8, "PBEsol": -2.74}, "core's_part_of_a_in_HSE06_MHz": 3.58, "axial_b_MHz": {"HSE06": -4.39, "DD-PBE0": -4.77, "r²SCAN": -5.87, "PBEsol": -7.06}, "principal_values_in_HSE06_MHz": [-12.8, 0.47, 0.17], "axis_of_b_in_HSE06": "0.45 0.89 0.02", "quadrupole_coupling_eQVzz/h_MHz": {"HSE06": -0.96, "DD-PBE0": -0.98, "r²SCAN": -1.05, "PBEsol": -1.03}, "η_in_HSE06": 0.57}, {"nucleus": "⁹¹Zr", "count": 1, "place_Å": "-2.97 -2.89 0.66", "from_the_nearest_atom_with_the_most_spin_Å": 2.28, "neighbours": "7 O at 2.03 to 2.28 Å", "spin_on_each_atom": {"HSE06": -0.011, "DD-PBE0": -0.011, "r²SCAN": -0.012, "PBEsol": -0.011}, "spin_in_its_sphere_in_HSE06": {"s": -0.002, "p": -0.001, "d": -0.008}, "isotropic_a_MHz": {"HSE06": 9.77, "DD-PBE0": 9.95, "r²SCAN": 9.18, "PBEsol": 6.99}, "axial_b_MHz": {"HSE06": 0.62, "DD-PBE0": 0.58, "r²SCAN": 0.61, "PBEsol": 0.4}, "principal_values_in_HSE06_MHz": [11.0, 9.4, 8.89], "axis_of_b_in_HSE06": "0.81 0.58 -0.10", "quadrupole_coupling_eQVzz/h_MHz": {"HSE06": -27.6, "DD-PBE0": -27.1, "r²SCAN": -25.2, "PBEsol": -20.9}, "η_in_HSE06": 0.92}, {"nucleus": "¹⁷O", "count": 1, "place_Å": "-1.69 0.89 -0.09", "from_the_nearest_atom_with_the_most_spin_Å": 2.74, "neighbours": "1 Ga at 1.91 Å and 2 Zr at 2.03 to 2.15 Å", "spin_on_each_atom": {"HSE06": 0.018, "DD-PBE0": 0.021, "r²SCAN": 0.031, "PBEsol": 0.053}, "spin_in_its_sphere_in_HSE06": {"s": 0.001, "p": 0.016}, "isotropic_a_MHz": {"HSE06": -3.51, "DD-PBE0": -3.57, "r²SCAN": -5.51, "PBEsol": -3.76}, "core's_part_of_a_in_HSE06_MHz": 2.65, "axial_b_MHz": {"HSE06": -3.57, "DD-PBE0": -4.06, "r²SCAN": -5.67, "PBEsol": -8.59}, "principal_values_in_HSE06_MHz": [-10.6, 0.16, -0.04], "axis_of_b_in_HSE06": "0.03 0.83 -0.55", "quadrupole_coupling_eQVzz/h_MHz": {"HSE06": -2.34, "DD-PBE0": -2.3, "r²SCAN": -2.05, "PBEsol": -1.83}, "η_in_HSE06": 0.21}, {"nucleus": "⁹¹Zr", "count": 1, "place_Å": "-0.36 -2.43 2.94", "from_the_nearest_atom_with_the_most_spin_Å": 2.29, "neighbours": "7 O at 2.05 to 2.29 Å", "spin_on_each_atom": {"HSE06": -0.012, "DD-PBE0": -0.012, "r²SCAN": -0.013, "PBEsol": -0.011}, "spin_in_its_sphere_in_HSE06": {"s": -0.002, "p": -0.001, "d": -0.009}, "isotropic_a_MHz": {"HSE06": 9.11, "DD-PBE0": 8.66, "r²SCAN": 8.91, "PBEsol": 7.49}, "axial_b_MHz": {"HSE06": 0.58, "DD-PBE0": 0.55, "r²SCAN": 0.59, "PBEsol": 0.41}, "principal_values_in_HSE06_MHz": [10.3, 8.83, 8.23], "axis_of_b_in_HSE06": "0.31 -0.54 0.78", "quadrupole_coupling_eQVzz/h_MHz": {"HSE06": -35.4, "DD-PBE0": -35.1, "r²SCAN": -33.9, "PBEsol": -32.1}, "η_in_HSE06": 0.32}, {"nucleus": "¹⁷O", "count": 1, "place_Å": "-0.78 -0.90 -1.64", "from_the_nearest_atom_with_the_most_spin_Å": 2.71, "neighbours": "1 Ga at 2.03 Å and 2 Zr at 2.03 to 2.05 Å", "spin_on_each_atom": {"HSE06": 0.018, "DD-PBE0": 0.022, "r²SCAN": 0.032, "PBEsol": 0.051}, "spin_in_its_sphere_in_HSE06": {"p": 0.017}, "isotropic_a_MHz": {"HSE06": -2.36, "DD-PBE0": -2.37, "r²SCAN": -4.18, "PBEsol": -2.06}, "core's_part_of_a_in_HSE06_MHz": 2.79, "axial_b_MHz": {"HSE06": -3.71, "DD-PBE0": -4.22, "r²SCAN": -5.8, "PBEsol": -8.33}, "principal_values_in_HSE06_MHz": [-9.79, 1.4, 1.31], "axis_of_b_in_HSE06": "-0.19 -0.47 0.86", "quadrupole_coupling_eQVzz/h_MHz": {"HSE06": -0.98, "DD-PBE0": -0.95, "r²SCAN": -0.81, "PBEsol": -0.72}, "η_in_HSE06": 0.39}], "agreement_between_methods": {"about": "Each is against HSE06. The overlap is 1 − Σ|s − s′|/Σ(|s| + |s′|) over all atoms, and is 1 where their spins are the same. The counts and the mean are over the shells above that have a principal value of 5 MHz or more in HSE06, and the mean is of the changes' sizes, in the principal value whose axis lies nearest to that of HSE06's largest. DD-PBE0 has nearly HSE06's share of exact exchange in this host, so their agreement is little test.", "DD-PBE0": {"overlap_of_the_atoms'_spins": 0.98, "shells_with_the_same_sign_of_a": "8 of 8", "same_strongest_shell": true, "mean_change_in_the_largest_principal_value_percent": 5}, "r²SCAN": {"overlap_of_the_atoms'_spins": 0.91, "shells_with_the_same_sign_of_a": "8 of 8", "same_strongest_shell": true, "mean_change_in_the_largest_principal_value_percent": 26}, "PBEsol": {"overlap_of_the_atoms'_spins": 0.74, "shells_with_the_same_sign_of_a": "8 of 8", "same_strongest_shell": true, "mean_change_in_the_largest_principal_value_percent": 43}}, "host_crystal": {"space_group": "P2_1/c", "primitive_cell_Å": ["5.1534 0.0000 -0.0098", "0.0000 5.2249 0.0000", "-0.8617 0.0000 5.2606"], "supercell_matrix": [[-1, -2, -1], [1, -2, 1], [-2, 1, 1]], "nearest_image_Å": 12.5}, "run_times": ["a rough start in PBEsol or PBEsol+U, an HSE06 relaxation, and the couplings in HSE06 and then in the three other methods, in VASP (144 atoms): 8,043 s on 16 vCPUs (AMD EPYC)."]}